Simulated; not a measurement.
{"formula": "Na2RhO3", "space_group": "C2/m", "property": "electric field gradients and quadrupole couplings", "method": {"name": "r²SCAN", "program": "dft", "known_error": "In our tests on 74 crystals, none a known magnet or with a U, 83 quadrupole couplings lay typically 10% from the measured ones, but small ones can be far off, and in four salts with nearly degenerate d orbitals Fe's Mössbauer splittings were mostly 1.6 to 3 times too large."}, "notes": ["The gradients are for atoms at rest. Vzz is the tensor's principal value of largest size. A coupling is the size of eQVzz/h, for the isotope's tabulated quadrupole moment Q (Stone, IAEA, INDC(NDS)-0833, 2021). A site's number counts its element's sites in the structure's order.", "The gradients are those of the magnetic state, whose order, uneven filling of the orbitals or slight distortion can give a site a gradient or an asymmetry that the structure's symmetry forbids. Where it makes a site's atoms differ, the largest is given. An NQR line leaves out the hyperfine field of that order, which would split it.", "The remaining notes are on the crystal's structure and ground state.", "Without a U, r²SCAN can turn an insulating oxide or halide with moments into a metal.", "r²SCAN can give a metal moments that are too large, or that the real one lacks, and can choose the wrong order."], "caution": "Some of these results are doubtful; see the notes after them.", "values": {"sites": {"Na1": {"Vzz_1e21_V_per_m2": -2.16, "asymmetry": 0.18, "Vzz_axis": "towards a neighbouring O", "isotope": "23Na", "quadrupole_coupling_size_MHz": 5.44, "highest_NQR_line_MHz": 2.74}, "Na2": {"Vzz_1e21_V_per_m2": 1.02, "asymmetry": 0.03, "Vzz_axis": "at 61° to its shortest bond (to O)", "isotope": "23Na", "quadrupole_coupling_size_MHz": 2.55, "highest_NQR_line_MHz": 1.28}, "Na3": {"Vzz_1e21_V_per_m2": -1.3, "asymmetry": 0.8, "Vzz_axis": "at 40° to its shortest bond (to O)", "isotope": "23Na", "quadrupole_coupling_size_MHz": 3.28, "highest_NQR_line_MHz": 1.81}, "Rh": {"Vzz_1e21_V_per_m2": -6.96, "asymmetry": 0.04}, "O1": {"Vzz_1e21_V_per_m2": -8.46, "asymmetry": 0.52, "isotope": "17O", "quadrupole_coupling_size_MHz": 5.23, "highest_NQR_line_MHz": 1.5}, "O2": {"Vzz_1e21_V_per_m2": -8.59, "asymmetry": 0.55, "isotope": "17O", "quadrupole_coupling_size_MHz": 5.32, "highest_NQR_line_MHz": 1.51}}}, "structure": {"cell": {"a": 5.39, "b": 9.329, "c": 5.586, "beta": 109.2}, "sites": [["Na", "2a", 0, 0, 0], ["Na", "2d", 0, 0.5, 0.5], ["Na", "4g", 0, 0.3411, 0], ["Rh", "4h", 0, 0.167, 0.5], ["O", "4i", 0.2012, 0, 0.708], ["O", "8j", 0.2442, 0.1857, 0.2937]], "relaxed_in": "r²SCAN", "starting_structure": "a calculated one, made by putting other elements into a structure from the Materials Project or the Crystallography Open Database and relaxing it with the learned potential PET-OMat"}, "ground_state": {"method": "r²SCAN", "program": "dft", "energy_above_hull_meV_per_atom": 0, "magnetic_order": "ferromagnetic", "kind_of_order_is_decided_in_this_method": false}, "notes_on_the_results": {"notes": ["At Rh, O1 and O2, a coarser mesh of k-points may change the gradient by up to a quarter, or by 0.04 × 10²¹ V/m² where it is small.", "Where the asymmetry is near 1, Vzz's sign and axis say little.", "The remaining notes are on the crystal's structure and ground state.", "The magnetic order is undecided, since the lowest states are too close to rank with confidence.", "The ground state leaves out spin–orbit coupling, which is strong on Rh, and can change or remove the moments, and with them the order and any gap."]}, "run_times": {"this_property": ["r²SCAN single point with electric field gradients, 2 runs (12 atoms, spin-polarised): 37 s (9×9×9 k-mesh) and 72 s (1,584 k-points) on 16 vCPUs (Intel Xeon)."]}}